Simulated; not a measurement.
{"formula": "RbPbInTe3", "space_group": "Cmcm", "property": "orbital make-up of the electronic states", "method": {"name": "r²SCAN+rVV10, with Löwdin's projections of the states", "program": "our DFT code", "known_error": "In our tests on 61 crystals, our DFT code and VASP agreed within 0.05 eV on a centre and 1 point on a share nine times in ten, but another choice of orbitals often changes a share by 10 to 60% of itself, and typically moves a centre by 0.1 eV, or by 0.3 for an early metal's d and 0.7 for a metal's p."}, "notes": ["Our DFT code projects the states on free atoms' orbitals, made orthogonal by Löwdin's method, and our own script averages over energy, so counts and shares are approximate.", "A shell's centre is the mean energy of the middle 80% of its filled states, over all its element's atoms, and its marks are the means around their 10% and 90% points. Its count includes its share of the bonds, so a formally empty shell has one too.", "Energies are from the valence-band top, and states are counted down to −17 eV. A shell may have gaps between its marks, so its centre is a mean and needn't be a level. Weight in a distant band can pull a mark far out, and the centre too.", "The shares of the highest filled and the lowest empty state are means over any states that are degenerate with them. Those within 0.3 eV can differ, since a flatter band nearby can outweigh that state.", "The rest of the states lies in shells that aren't named, such as most elements' outer s, or in no orbital, as between the atoms. Most metals' empty p shells aren't projected on, so their neighbours' counts and shares take in part of that weight.", "These states are calculated without spin–orbit coupling, which would split In 5p, Pb 6p, Rb 4p and Te 5p.", "The remaining notes are on the crystal's structure and ground state.", "Without spin–orbit coupling, the gap in r²SCAN+rVV10 of a compound of Pb, Bi or Po can be far wider than the real one, as it is in PbTe and Bi₂Te₃.", "With spin–orbit coupling a gap in r²SCAN+rVV10 is usually too narrow, so it needn't be nearer the real one than the gap without."], "structure": {"cell": {"a": 4.596, "b": 16.055, "c": 12.2}, "sites": [["Rb", "4c", 0, 0.2546, 0.25], ["Pb", "4a", 0, 0, 0], ["In", "4c", 0, 0.545, 0.25], ["Te", "4c", 0, 0.9341, 0.25], ["Te", "8f", 0, 0.3626, 0.5591]], "relaxed_in": "r²SCAN+rVV10", "starting_structure": "a calculated one from the Open Quantum Materials Database"}, "values": {"filled_shells": {"Rb 4p": {"electrons_per_atom": 6.0, "centre_eV": -11.41, "lower_mark_eV": -11.6, "upper_mark_eV": -11.1}, "Pb 6s": {"electrons_per_atom": 2.0, "centre_eV": -7.23, "lower_mark_eV": -9.8, "upper_mark_eV": -1.3}, "Pb 6p": {"electrons_per_atom": 1.7, "centre_eV": null, "lower_mark_eV": null, "upper_mark_eV": -1.4}, "In 5s": {"electrons_per_atom": 1.1, "centre_eV": -6.02, "lower_mark_eV": -11.2, "upper_mark_eV": -4.1}, "In 5p": {"electrons_per_atom": 1.8, "centre_eV": null, "lower_mark_eV": null, "upper_mark_eV": -1.6}, "Te 5s": {"electrons_per_atom": 1.8, "centre_eV": -10.57, "lower_mark_eV": -11.8, "upper_mark_eV": -7.3}, "Te 5p": {"electrons_per_atom": 4.5, "centre_eV": -1.92, "lower_mark_eV": -4.4, "upper_mark_eV": -0.7}}, "shares_within_0.3_eV_of_the_valence_band_top_percent": {"Te 5p": 81, "Pb 6s": 13, "In 5p": 2, "Pb 6p": 1, "In 5s": 1, "the rest": 2}, "shares_within_0.3_eV_of_the_conduction_band_bottom_percent": {"In 5s": 34, "Te 5p": 24, "Pb 6p": 20, "In 5p": 11, "Te 5s": 3, "the rest": 7}, "shares_of_the_highest_filled_state_percent": {"Te 5p": 81, "Pb 6s": 15, "In 5p": 2, "the rest": 1}, "shares_of_the_lowest_empty_state_percent": {"In 5s": 39, "Pb 6p": 22, "Te 5p": 19, "In 5p": 15, "Te 5s": 1, "the rest": 5}}, "ground_state": {"method": "r²SCAN+rVV10", "program": "our DFT code", "energy_above_hull_meV_per_atom": 36, "magnetic_order": "none"}, "notes_on_the_results": {"notes": ["Part of Pb 6p lies far down, among the s bands, which pull its lower mark down to −10.1 eV, and can pull its centre too, which comes out at −3.26 eV, so neither is given as a value.", "Part of In 5p lies far down, among the s bands, which pull its lower mark down to −11.1 eV, and can pull its centre too, which comes out at −4.79 eV, so neither is given as a value.", "The highest energy at which Rb 4p holds most of the states is −11.16 eV, with no empty range between that and the next filled states."]}, "run_times": {"this_property": ["Our DFT code, r²SCAN+rVV10 single point with density of states (12 atoms, 147 k-points, 845-point k-mesh for the density of states): 1.7 min on 16 vCPUs (Intel Xeon)."]}}